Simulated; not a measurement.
{"material": "amorphous SiO₂/largely crystalline HfO₂ with an oxide layer of 75% Mg and 25% W", "family": "dipole layers between amorphous silica and largely crystalline hafnia", "design": {"dopant": "Mg", "codopant": "W", "share": 25}, "added_cations_1e14_per_cm2": {"Mg": 5.44, "W": 1.81}, "method": "Learned potentials made this structure. NEP89 quenched the two films, and PET-MAD relaxed them, and then, with every mass set to 25 u, melted the middle of the stack at 5000 K, held it at 3200 K for 4.5 ps, cooled it to 1400 K in 9 ps and then to 100 K, and relaxed it. r²SCAN at 500 eV (PAW, Γ point, dipole correction) then relaxed it for up to 12 steps, towards 0.12 eV/Å. Atoms tagged 0 stayed where the potentials put them, and those tagged 2 moved as one body. The undoped stacks' and crystalline oxides' values were calculated beforehand in the DFT code, with the same PAW files. A threshold shift is the vacuum step of a blank, which is the same stack with a layer of HfO₂, less this stack's.", "check_against_measurements": "This method missed its check: for six elements, differences between mean shifts were 0.32 V off, where 0.25 was allowed and predicting no change gives 0.44. That supports a large change's direction, and not its size. The other quantities are unchecked. No measured shift was compared for W.", "limits": "There is no silicon channel, gate metal or fixed charge, and the layer was put at the interface by hand. The potentials have no explicit long-range electrostatics. PET-MAD's energies favour large dipoles more than r²SCAN's do, so it probably exaggerates differences between layers. The slab's free faces can set its gap. The melt's height is fixed by an assumed volume for each oxide, which the added thickness mostly repeats.", "note": "This is one small glass. Its step scatters from glass to glass by 0.6 to 1.2 V, depending on the layer, so only the mean of many is a prediction. A state's shares are as the DFT code divides it among the atoms, and another division would give other shares.", "zero_of_the_shifts": "The blank only adds HfO₂ to HfO₂, which should shift nothing, yet its vacuum step lies 0.26 ± 0.05 V from that of the stack with no layer, for an unknown cause. So the zero of these shifts is unsure by about that much, and those from the blank were mostly more negative than the measured ones. This layer's mean shift is negative from the blank and positive from the stack with no layer, so the calculation doesn't show which way it moves a threshold.", "threshold_shift_of_all_cells_V": {"mean": -0.252, "standard_error": 0.067, "cells": 127, "mean_from_the_stack_with_no_layer": 0.016}, "r2SCAN": {"vacuum_step_hafnia_less_silica_eV": -1.396, "slab_gap_eV": 3.134, "highest_filled_state_shares": {"Si": 0.03, "O": 0.95, "Hf": 0.01, "Mg": 0.01, "W": 0.0}, "lowest_empty_state_shares": {"Si": 0.0, "O": 0.37, "Hf": 0.09, "Mg": 0.0, "W": 0.54}, "threshold_shift_V": -0.383, "largest_force_left_eV_per_angstrom": 0.116, "dopants": {"Mg": {"effective_coordination_number": 4.12, "oxygen_bond_angstrom": 2.005, "share_of_its_oxygens_on_Si": 0.62, "share_of_its_oxygens_on_Hf": 0.69}, "W": {"effective_coordination_number": 4.57, "oxygen_bond_angstrom": 1.845, "share_of_its_oxygens_on_Si": 0.09, "share_of_its_oxygens_on_Hf": 0.73}}, "Si_O_Si_bridges": 41, "oxygens_on_one_Si": 15, "O_O_bonds": 0}, "structure_from_the_learned_potentials": {"cell_angstrom": [10.5, 10.5, 29.0], "elements": "Si O O Si O O O O O O O O O O Si O O O O Si O Si O Si O O O Si O O Si O Si Si O O O O O Si O O Si Si Si Si Si O O O O O O Si Si O O O Si Si Si Si O O O O O O Si Si O O O O O Hf O O Hf Hf O O O Hf Hf O Hf O Hf O O Hf O O O O O O O O O O Hf Hf O Hf O Hf Hf Hf O O Hf O O O O O O O O Hf O O O O O O Hf O O Hf O Hf Hf O Hf O Hf Hf Hf O O O O O O Mg O Mg Mg O O O W O Mg O Mg W O Mg O O", "tags": "01100000110010110111111101010010011001101110101111100110110000110000011012222112121222122211122222122121112111112111221112112121122211112221212211111111111111111111", "positions_angstrom": [[5.218, 5.362, 8.147], [10.383, 7.474, 12.267], [8.433, 3.774, 9.482], [4.324, 3.213, 6.258], [1.137, 1.319, 6.074], [6.629, 0.207, 6.276], [0.399, 10.289, 8.228], [4.559, 6.758, 7.588], [2.628, 7.742, 12.062], [0.105, 3.006, 12.591], [2.836, 3.386, 5.616], [2.194, 7.564, 6.804], [0.989, 8.195, 9.969], [7.838, 1.337, 8.394], [2.349, 2.272, 9.309], [8.822, 6.43, 10.19], [4.456, 1.588, 6.387], [9.221, 9.451, 10.029], [5.554, 8.838, 12.52], [8.567, 10.344, 11.276], [5.288, 5.046, 9.77], [3.898, 10.255, 9.315], [2.655, 0.714, 9.074], [4.111, 2.182, 12.998], [0.028, 6.51, 5.656], [6.944, 0.044, 11.064], [10.154, 7.907, 7.809], [8.784, 7.107, 11.7], [5.563, 3.87, 5.382], [4.366, 4.037, 7.681], [0.944, 3.781, 11.398], [4.326, 9.26, 6.435], [7.028, 4.199, 6.084], [9.386, 5.071, 9.368], [8.178, 8.608, 12.072], [3.38, 8.829, 8.8], [7.637, 2.713, 6.292], [4.275, 10.265, 10.9], [4.703, 3.438, 12.048], [1.472, 2.885, 6.353], [1.21, 9.841, 12.016], [0.67, 1.725, 15.2], [5.634, 10.271, 11.878], [0.607, 7.782, 6.486], [1.158, 8.273, 11.565], [0.201, 0.11, 6.607], [1.369, 0.332, 15.852], [3.949, 3.06, 14.36], [9.35, 0.139, 12.739], [2.68, 1.418, 12.799], [1.294, 2.435, 10.492], [1.792, 2.91, 7.944], [9.182, 0.542, 6.295], [3.428, 7.453, 13.507], [7.892, 2.268, 9.727], [9.522, 5.233, 7.705], [6.351, 2.59, 10.215], [3.766, 2.853, 9.791], [10.381, 8.952, 9.041], [7.81, 1.194, 6.792], [5.103, 0.162, 6.828], [3.623, 8.076, 7.375], [0.191, 4.743, 10.28], [8.846, 1.438, 10.72], [5.194, 0.178, 8.436], [0.514, 9.245, 5.771], [6.644, 5.122, 7.379], [0.252, 3.848, 5.879], [9.777, 5.136, 6.118], [5.066, 3.53, 10.416], [2.193, 4.529, 11.995], [8.309, 4.967, 5.396], [9.58, 6.827, 18.718], [5.396, 8.452, 21.793], [5.397, 5.733, 21.609], [1.899, 6.988, 23.191], [1.898, 5.734, 21.609], [10.288, 1.718, 19.409], [6.668, 7.664, 13.743], [5.394, 1.732, 23.182], [10.493, 9.607, 19.875], [3.644, 0.439, 23.547], [3.691, 9.475, 19.975], [7.145, 9.57, 22.079], [0.146, 4.325, 22.096], [1.893, 3.207, 21.8], [3.534, 2.696, 16.334], [7.142, 2.879, 23.616], [8.892, 1.732, 23.185], [8.895, 3.21, 21.804], [7.536, 2.196, 15.596], [1.94, 10.278, 19.373], [5.265, 2.157, 17.152], [7.145, 8.134, 23.613], [1.889, 0.484, 21.596], [8.9, 5.738, 21.615], [8.892, 0.485, 21.596], [1.898, 8.454, 21.792], [1.799, 2.939, 17.349], [0.143, 2.879, 23.618], [5.394, 0.481, 21.595], [6.731, 7.253, 18.341], [3.645, 4.322, 22.089], [10.476, 8.262, 17.952], [8.786, 9.531, 17.692], [5.451, 8.653, 19.316], [3.647, 8.136, 23.611], [2.521, 6.408, 19.625], [5.194, 6.116, 17.188], [8.811, 0.194, 19.391], [2.514, 6.331, 14.271], [4.352, 6.863, 19.066], [5.396, 6.986, 23.192], [3.594, 7.258, 16.49], [0.234, 4.293, 19.978], [7.48, 4.442, 19.936], [7.142, 0.438, 23.552], [3.649, 5.691, 23.564], [5.432, 9.407, 17.542], [6.287, 6.869, 15.729], [9.007, 3.554, 17.399], [3.646, 9.57, 22.075], [1.116, 4.741, 15.558], [3.003, 0.646, 15.891], [7.146, 5.691, 23.569], [3.44, 8.9, 14.181], [8.896, 8.457, 21.801], [2.852, 1.475, 19.226], [1.855, 3.135, 19.325], [5.396, 3.206, 21.797], [0.154, 5.691, 23.572], [1.892, 1.732, 23.183], [7.177, 9.56, 19.972], [9.056, 3.383, 19.367], [7.223, 8.573, 16.549], [6.164, 9.332, 15.071], [0.147, 9.572, 22.077], [0.141, 0.437, 23.552], [8.898, 6.989, 23.197], [0.558, 1.173, 13.127], [7.145, 4.324, 22.094], [8.42, 8.174, 14.981], [3.643, 2.88, 23.613], [0.15, 8.135, 23.611], [1.076, 10.296, 17.38], [0.776, 9.909, 14.655], [5.186, 0.958, 12.932], [4.326, 9.478, 15.833], [3.802, 4.718, 16.517], [0.115, 3.269, 16.275], [3.074, 9.973, 12.584], [4.783, 6.558, 13.347], [0.78, 7.424, 16.259], [1.771, 8.15, 18.896], [2.041, 6.136, 16.171], [7.654, 1.789, 18.674], [3.6, 4.85, 13.222], [3.257, 4.415, 19.911], [9.737, 8.928, 13.806], [7.03, 2.769, 17.12], [1.797, 5.626, 17.996], [8.024, 6.324, 19.656], [6.485, 4.477, 17.106], [7.876, 6.293, 12.749]]}, "structure_after_r2SCAN": {"cell_angstrom": [10.5, 10.5, 29.0], "elements": "Si O O Si O O O O O O O O O O Si O O O O Si O Si O Si O O O Si O O Si O Si Si O O O O O Si O O Si Si Si Si Si O O O O O O Si Si O O O Si Si Si Si O O O O O O Si Si O O O O O Hf O O Hf Hf O O O Hf Hf O Hf O Hf O O Hf O O O O O O O O O O Hf Hf O Hf O Hf Hf Hf O O Hf O O O O O O O O Hf O O O O O O Hf O O Hf O Hf Hf O Hf O Hf Hf Hf O O O O O O Mg O Mg Mg O O O W O Mg O Mg W O Mg O O", "tags": "01100000110010110111111101010010011001101110101111100110110000110000011012222112121222122211122222122121112111112111221112112121122211112221212211111111111111111111", "positions_angstrom": [[5.218, 5.362, 8.147], [10.362, 7.463, 12.215], [8.43, 3.764, 9.48], [4.324, 3.213, 6.258], [1.137, 1.319, 6.074], [6.629, 0.207, 6.276], [0.399, 10.289, 8.228], [4.559, 6.758, 7.588], [2.612, 7.742, 11.943], [0.049, 3.049, 12.532], [2.836, 3.386, 5.616], [2.194, 7.564, 6.804], [0.975, 8.139, 9.912], [7.838, 1.337, 8.394], [2.33, 2.258, 9.301], [8.805, 6.417, 10.15], [4.456, 1.588, 6.387], [9.206, 9.443, 10.007], [5.497, 8.782, 12.396], [8.519, 10.316, 11.24], [5.279, 5.042, 9.768], [3.885, 10.264, 9.286], [2.64, 0.711, 9.033], [4.069, 2.156, 12.932], [0.028, 6.51, 5.656], [6.904, 0.025, 11.03], [10.154, 7.907, 7.809], [8.771, 7.074, 11.66], [5.563, 3.87, 5.382], [4.366, 4.037, 7.681], [0.924, 3.78, 11.345], [4.326, 9.26, 6.435], [7.028, 4.199, 6.084], [9.375, 5.062, 9.346], [8.132, 8.566, 12.009], [3.38, 8.829, 8.8], [7.637, 2.713, 6.292], [4.238, 10.298, 10.869], [4.711, 3.41, 12.021], [1.472, 2.885, 6.353], [1.164, 9.842, 11.869], [0.534, 1.686, 15.005], [5.593, 10.249, 11.839], [0.607, 7.782, 6.486], [1.129, 8.256, 11.497], [0.201, 0.11, 6.607], [1.269, 0.327, 15.666], [3.881, 3.031, 14.288], [9.285, 0.096, 12.702], [2.637, 1.41, 12.707], [1.246, 2.394, 10.469], [1.792, 2.91, 7.944], [9.182, 0.542, 6.295], [3.408, 7.433, 13.373], [7.88, 2.264, 9.72], [9.522, 5.233, 7.705], [6.333, 2.58, 10.175], [3.74, 2.839, 9.793], [10.381, 8.952, 9.041], [7.81, 1.194, 6.792], [5.103, 0.162, 6.828], [3.623, 8.076, 7.375], [0.198, 4.745, 10.228], [8.819, 1.422, 10.721], [5.194, 0.178, 8.436], [0.514, 9.245, 5.771], [6.644, 5.122, 7.379], [0.252, 3.848, 5.879], [9.777, 5.136, 6.118], [5.053, 3.519, 10.389], [2.21, 4.487, 11.899], [8.309, 4.967, 5.396], [9.375, 6.841, 18.406], [5.185, 8.459, 21.551], [5.186, 5.74, 21.366], [1.688, 6.995, 22.948], [1.688, 5.741, 21.366], [10.134, 1.735, 19.204], [6.612, 7.62, 13.623], [5.183, 1.739, 22.94], [10.303, 9.609, 19.655], [3.433, 0.446, 23.304], [3.49, 9.487, 19.738], [6.934, 9.577, 21.836], [-0.064, 4.332, 21.854], [1.682, 3.214, 21.558], [3.384, 2.69, 16.226], [6.932, 2.887, 23.374], [8.682, 1.739, 22.942], [8.685, 3.218, 21.561], [7.314, 2.185, 15.335], [1.746, 10.294, 19.157], [5.123, 2.146, 17.008], [6.934, 8.141, 23.37], [1.678, 0.491, 21.353], [8.689, 5.746, 21.372], [8.682, 0.492, 21.353], [1.687, 8.461, 21.55], [1.586, 2.947, 17.129], [-0.067, 2.886, 23.375], [5.183, 0.488, 21.352], [6.544, 7.252, 18.183], [3.435, 4.329, 21.846], [10.32, 8.262, 17.679], [8.652, 9.561, 17.475], [5.253, 8.668, 19.108], [3.437, 8.143, 23.369], [2.324, 6.413, 19.396], [5.034, 6.116, 17.016], [8.633, 0.198, 19.16], [2.46, 6.313, 14.092], [4.153, 6.879, 18.87], [5.186, 6.993, 22.949], [3.462, 7.23, 16.31], [0.013, 4.32, 19.741], [7.296, 4.448, 19.675], [6.932, 0.445, 23.309], [3.438, 5.698, 23.321], [5.296, 9.423, 17.342], [6.153, 6.871, 15.58], [8.842, 3.546, 17.142], [3.436, 9.578, 21.832], [1.023, 4.717, 15.301], [2.892, 0.659, 15.728], [6.936, 5.698, 23.326], [3.41, 8.876, 14.051], [8.686, 8.464, 21.558], [2.658, 1.492, 18.975], [1.623, 3.139, 19.094], [5.186, 3.214, 21.555], [-0.057, 5.699, 23.33], [1.682, 1.739, 22.941], [6.995, 9.575, 19.741], [8.864, 3.382, 19.112], [7.107, 8.548, 16.411], [6.139, 9.336, 14.89], [-0.063, 9.58, 21.834], [-0.07, 0.445, 23.31], [8.688, 6.996, 22.955], [0.489, 1.177, 12.94], [6.935, 4.332, 21.852], [8.372, 8.108, 14.92], [3.433, 2.887, 23.37], [-0.06, 8.142, 23.368], [0.922, 10.302, 17.178], [0.767, 9.862, 14.475], [5.134, 0.915, 12.914], [4.29, 9.57, 15.631], [3.633, 4.708, 16.367], [-0.058, 3.288, 15.985], [3.008, 9.972, 12.493], [4.75, 6.519, 13.225], [0.659, 7.399, 16.012], [1.567, 8.145, 18.676], [1.922, 6.105, 15.964], [7.505, 1.782, 18.43], [3.578, 4.812, 13.158], [3.042, 4.409, 19.686], [9.684, 8.893, 13.757], [6.872, 2.779, 16.871], [1.599, 5.608, 17.784], [7.87, 6.336, 19.431], [6.325, 4.48, 16.82], [7.868, 6.25, 12.699]]}, "run_times": ["melt and quench of 2 cells with the learned potential PET-MAD, 64 runs (164 atoms): 1,999 to 5,488 s each on 4 vCPUs (AMD EPYC, Intel Xeon).", "r²SCAN relaxation, 128 runs (164 atoms): 104 to 896 s each on 16 vCPUs (AMD EPYC, Intel Xeon).", "HSE06 single point, 4 runs (164 atoms): 408 to 715 s each on 16 vCPUs (AMD EPYC, Intel Xeon)."]}